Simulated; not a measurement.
{"formula": "Cs2CrF6", "space_group": "Fm-3m", "property": "Bader charges", "method": {"name": "r²SCAN+U (U = 1 eV on Cr), with Bader's analysis of the density", "program": "our DFT code", "known_error": "In our tests on over 100 crystals, our DFT code's and VASP's mean charges of an element differed by 0.01 e in the median, and by about 0.3 e at most, in perchlorates, where our DFT code's match a calculation with all the electrons."}, "notes": ["A Bader charge is not an oxidation state: in a salt it's usually smaller, and in an alloy it also counts how the atoms share the space.", "Our own script averages the atoms' charges, and gives any maximum of the density on a bond between two like atoms of a non-metal or metalloid to those atoms.", "The remaining notes are on the crystal's structure and ground state.", "In our tests on five chlorides and bromides, the gap in r²SCAN with a U was up to 1.5 eV too narrow. We have tested no fluoride, whose gap may be several eV too narrow.", "r²SCAN+U can choose the wrong magnetic order, or give one to a crystal that really has none."], "caution": "The crystal's structure or ground state is in some doubt; see the notes after the results.", "structure": {"cell": {"a": 8.959}, "sites": [["Cs", "8c", 0.25, 0.25, 0.25], ["Cr", "4a", 0, 0, 0], ["F", "24e", 0.2044, 0, 0]], "relaxed_in": "r²SCAN+U (U = 1 eV on Cr)", "starting_structure": "a calculated one from the Materials Project"}, "values": {"mean_charges_e": {"Cs": 0.94, "Cr": 2.31, "F": -0.7}, "mean_basin_volumes_Å3": {"Cs": 34.9, "Cr": 6.3, "F": 15.7}}, "ground_state": {"method": "r²SCAN+U", "program": "our DFT code", "energy_above_hull_meV_per_atom": 0, "magnetic_order": "ferromagnetic", "kind_of_order_is_decided_in_this_method": false}, "notes_on_the_results": {"notes": ["The basins leave out 5% of the cell, where the density is under 0.001 electrons per bohr³.", "The remaining notes are on the crystal's structure and ground state.", "The magnetic order is undecided, since the lowest states are too close to rank with confidence."]}, "run_times": {"this_property": ["Our DFT code, r²SCAN+U single point with Bader charges (9 atoms, 6×6×6 k-mesh, spin-polarised): 21 s on 4 vCPUs (AMD EPYC)."]}}